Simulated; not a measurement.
{"formula": "MnTaS4", "space_group": "P2/m", "property": "one free layer's structure and bands, and the energy to peel it off the crystal", "method": {"name": "r²SCAN+rVV10", "program": "dft", "known_error": "Layers with moments or a Hubbard U are all but untested against measurement, and in our tests of r²SCAN+rVV10 on others its exfoliation energies lay within the wide scatter of measurements for three crystals and 35% under the one measurement for a fourth, and of gapless layers only graphene has been compared, whose work function it put 0.3 eV too low."}, "notes": ["The layer's values leave out spin–orbit coupling.", "The free layer keeps the order of spins that it has within the crystal, and no other was tried.", "r²SCAN can give a metal moments that the real one lacks, so the layer's may be false, and so may the bands that it has with them.", "The shortest contact between the crystal's layers is S–S.", "The layer was relaxed with about 14 Å of vacuum between its images, keeping its symmetry, and wasn't tested for distortions or unstable vibrations. Its cell is converged to about 0.3% by its stress, with any steps made between relaxations in fixed cells.", "The space group and the ground state are the bulk crystal's, as are the sizes of the errors in the later notes, though their warnings about the method hold for the layer too.", "The remaining notes are on the crystal's structure and ground state.", "Without a U, r²SCAN+rVV10 can turn an insulating sulfide or selenide with moments into a metal, as r²SCAN did GaV₄S₈ in our tests, though most such metals had no gap in HSE06 either.", "r²SCAN+rVV10 can give a metal moments that are too large, or that the real one lacks, and can choose the wrong order."], "caution": "Some of these results are doubtful; see the notes after them.", "values": {"exfoliation_energy_meV_per_Å2": 21.0, "exfoliation_energy_meV_per_atom": 72, "exfoliation_energy_from_a_better_stacking_meV_per_Å2": 21.3, "layer_band_gap_eV": 0.0, "layer_states_at_fermi_level_per_eV_per_atom": 0.32, "layer_work_function_eV": 5.64, "layer_magnetic_order": "ferromagnetic", "layer_net_moment_μB_per_formula_unit": 3.87, "layer_thickness_between_outermost_nuclei_Å": 2.85, "layer_strain_when_freed_percent": 0.0, "layer_spacing_in_the_crystal_Å": 5.76, "shortest_contact_between_layers_Å": 3.54}, "structure": {"free_layer": {"layer_group_in_its_standard_setting": "p2/m11", "cell": {"a": 3.448, "b": 5.943, "gamma": 90.0}, "columns": ["element", "x", "y", "height_Å", "moment_within_its_sphere_μB"], "atoms": [["Mn", 0.0, 0.0, 0.0, 3.56], ["Ta", 0.5, 0.5, 0.0, 0.13], ["S", 0.0, 0.3269, -1.425, -0.04], ["S", 0.5, 0.832, -1.386, -0.04], ["S", 0.5, 0.168, 1.386, -0.04], ["S", 0.0, 0.6731, 1.425, -0.04]], "relaxed_in": "r²SCAN+rVV10"}, "bulk_crystal": {"cell": {"a": 5.943, "b": 3.448, "c": 5.755, "beta": 90}, "sites": [["Mn", "1a", 0, 0, 0], ["Ta", "1e", 0.5, 0.5, 0], ["S", "2m", 0.3263, 0, 0.752], ["S", "2n", 0.1675, 0.5, 0.2396]], "relaxed_in": "r²SCAN+rVV10", "starting_structure": "a calculated one from the Alexandria database"}}, "ground_state": {"method": "r²SCAN+rVV10", "program": "dft", "energy_above_hull_meV_per_atom": 27, "magnetic_order": "ferromagnetic"}, "notes_on_the_results": {"notes": ["By an estimate from runs of rigid layers, the crystal would gain 0.3 meV/Å² by sliding its layers to another stacking."]}, "run_times": {"this_property": ["r²SCAN+rVV10 single point, 11 runs (6 atoms, spin-polarised): from 17 s (160 k-points, cell with vacuum) to 49 s (1,920 k-points) on 16 vCPUs (AMD EPYC), summing to 5.9 min.", "r²SCAN+rVV10 relaxation in a fixed cell, 3 runs (6 atoms, 160 k-points, spin-polarised, cell with vacuum, 4 steps): 18 to 25 s each on 16 vCPUs (AMD EPYC), summing to 67 s.", "r²SCAN+rVV10 single point with band energies, 2 runs (6 atoms, 160 k-points, spin-polarised, cell with vacuum): 18 s (bands at 12 k-points) and 23 s (bands at 170 k-points) on 16 vCPUs (AMD EPYC).", "Together these used 2.1 vCPU-hours."]}}